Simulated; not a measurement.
{"formula": "V5Ge3", "space_group": "I4/mcm", "property": "an error bar on a formation energy", "method": {"name": "BEEF-vdW's ensemble, starting from the crystal as relaxed in r²SCAN", "program": "VASP 6.6.1", "settings": {"compare": "elements"}, "run_in": "BEEF-vdW", "as_run": ["Energies in BEEF-vdW, by VASP. Each spread is one standard deviation over its ensemble of functionals, with the structures and densities held.", "The crystal was relaxed again in BEEF-vdW, from its ground state's magnetic order, and its volume grew by 0.5% and it lost its moments."], "by_quantity": ["formation energy: BEEF-vdW, with its ensemble's spread"], "in_general": "The crystal, its elements and competing phases are relaxed in BEEF-vdW, which has an ensemble of variants (Wellendorff et al., 2012). All variants are GGAs with the same dispersion, so their spread misses shared errors. Of our 124 nonmagnetic compounds, 65% had a measured enthalpy within one spread. BEEF-vdW's formation enthalpies averaged 0.18 eV per atom too shallow for insulators, 0.12 for carbides, nitrides and borides, and about right for intermetallics. VASP gives the energies, their parts, forces and stresses, and ASE makes the ensemble's members from the parts. Our own scripts step the structures to their minima, take differences between phases, and work out the members' spread and shares."}, "notes": ["Energies in BEEF-vdW, by VASP. Each spread is one standard deviation over its ensemble of functionals, with the structures and densities held.", "It wasn't set against any competing phase.", "All the ensemble's functionals are GGAs, so its spread leaves out what a U or exact exchange would do to d or f electrons with moments. Our 124 test compounds had no moments."], "values": {"formation_energy_in_BEEF-vdW_in_eV_per_atom": -0.338, "spread_of_the_formation_energy_over_BEEF-vdW's_ensemble_in_eV_per_atom": 0.137}, "structure": {"cell": {"a": 9.584, "c": 4.824}, "sites": [["V", "4b", 0, 0.5, 0.25], ["V", "16k", 0.0763, 0.228, 0], ["Ge", "4a", 0, 0, 0.25], ["Ge", "8h", 0.165, 0.665, 0]], "relaxed_in": "r²SCAN", "starting_structure": "a calculated one from the Materials Project"}, "notes_on_the_results": {"notes": ["The crystal was relaxed again in BEEF-vdW, from its ground state's magnetic order, and its volume grew by 0.5% and it lost its moments.", "Formation energy: −0.338 eV per atom, with a spread of 0.137, from bcc V (space group Im-3m) and Ge (space group Fd-3m)."], "on_the_method": {"uncertainty_of_the_calculation": {"formation energy": "0.14 eV per atom"}}}, "run_times": {"this_calculation": ["VASP, BEEF-vdW single point, 4 runs (16 atoms): from 85 s (24 k-points, spin-polarised, light settings) to 15 min (256 k-points, spin-polarised) on 32 vCPUs, summing to 32 min.", "The learned potential PET-OMat, finite-difference Hessian to precondition DFT's relaxation (16 atoms): 16 s on 4 vCPUs (Intel Xeon).", "VASP, BEEF-vdW relaxation (16 atoms, 96 k-points, 4 steps): 7.0 min on 32 vCPUs (AMD EPYC).", "VASP, BEEF-vdW single point with its error ensemble (16 atoms, 256 k-points): 2.2 min on 32 vCPUs (Intel Xeon).", "VASP, BEEF-vdW single point with its error ensemble, 2 runs: 20 s (2 atoms, 13×13×13 k-mesh) and 22 s (1 atom, 20×20×20 k-mesh) on 16 vCPUs (AMD EPYC).", "Together these used 22 vCPU-hours."]}}